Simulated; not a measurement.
{"formula": "CrV2O6", "space_group": "Pc", "property": "band gap", "method": {"name": "HSE06, without phonons or spin–orbit coupling", "program": "dft", "known_error": "In our tests on 44 magnetic insulators of 3d metals, HSE06 missed the measured gap, mostly an edge of absorption, by 0.7 eV on average, and was usually too wide."}, "notes": ["The least direct gap is taken within one spin.", "HSE06's band edges were sought on its k-mesh, at points where the ground state's bands lie at or near their edges, and where its own levels pointed to a narrower gap. So a place that symmetry doesn't fix is usually taken from those bands, and is only rough.", "HSE06 can hold up moments and open a false gap in a compound that is really a metal, as many with one d electron or a mixed valence are.", "Coordinates of k are in the reciprocal axes of the conventional cell.", "The remaining notes are on the crystal's structure and ground state.", "r²SCAN+U can choose the wrong magnetic order, or give one to a crystal that really has none.", "With a U, an order of the d orbitals can distort a crystal far more than it really does."], "values": {"band_gap_eV": 2.0, "gap_type": "indirect", "valence_top_at": "near k = (0.33, 0, 0)", "conduction_bottom_at": "near k = (0.25, 0.2, −0.23)", "least_direct_gap_eV": 2.04, "least_direct_gap_at": "near k = (0.25, 0.2, −0.23)", "sizes_of_the_largest_moments_within_atomic_spheres_μB": {"Cr": 2.38, "V": 0.79}}, "structure": {"cell": {"a": 4.529, "b": 4.522, "c": 9.808, "beta": 117.08}, "sites": [["Cr", "2a", 0, 0.2366, 0], ["V", "2a", 0.3284, 0.2049, 0.3316], ["V", "2a", 0.6534, 0.3012, 0.6601], ["O", "2a", 0.03, 0.047, 0.8288], ["O", "2a", 0.3158, 0.4525, 0.505], ["O", "2a", 0.3685, 0.0441, 0.1683], ["O", "2a", 0.6349, 0.4422, 0.8236], ["O", "2a", 0.6979, 0.0595, 0.5027], ["O", "2a", 0.9689, 0.449, 0.1673]], "relaxed_in": "r²SCAN+U (U = 1 eV on Cr and 1 eV on V)", "starting_structure": "a guess, made by putting other elements into another crystal's structure, and relaxing or resizing it with learned potentials"}, "ground_state": {"method": "r²SCAN+U", "program": "dft", "energy_above_hull_meV_per_atom": 30, "band_gap_eV": 0.65, "magnetic_order": "ferromagnetic"}, "notes_on_the_results": {"notes": ["Both edges belong to the majority spin.", "The remaining notes are on the crystal's structure and ground state.", "The crystal's relaxation began in space group P2_1/c with 18 atoms in the primitive cell, and didn't keep that symmetry."]}, "run_times": {"this_property": ["HSE06 single point with band energies (18 atoms, 48 k-points, bands at 8 k-points, spin-polarised): 65 s on 16 vCPUs (AMD EPYC)."]}}